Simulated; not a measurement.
{"formula": "BaO", "space_group": "Fm-3m", "property": "the optical frequencies, with the atoms that move in each", "method": {"name": "lattice dynamics at Γ, starting from the crystal as relaxed in AM05", "program": "VASP 6.6.1", "run_in": "AM05", "as_run": ["VASP calculated the vibrations at Γ from displacements in AM05, for the relaxed crystal."], "in_general": "The harmonic frequencies at the zone centre of the primitive cell are calculated in the ground state's own method and magnetic order, for a metal or an insulator. They leave out the longitudinal shift, anharmonicity and the rest of the zone, so they can't show that a crystal is stable. Against 15 or more crystals' measurements, r²SCAN's and HSE06's highest frequency was typically 2 or 3% off, more if soft. Our DFT code gives the force constants, or VASP the forces on displaced atoms, from which our own scripts take them. The scripts impose the crystal's symmetry and the acoustic sum rule, and find the modes."}, "notes": ["VASP calculated the vibrations at Γ from displacements in AM05, for the relaxed crystal."], "values": {"lowest_optical_vibration_at_Γ_in_cm⁻¹": 62, "highest_vibration_at_Γ_without_the_longitudinal_shift_in_cm⁻¹": 62}, "structure": {"cell": {"a": 5.513}, "sites": [["Ba", "4a", 0, 0, 0], ["O", "4b", 0.5, 0.5, 0.5]], "relaxed_in": "AM05", "starting_structure": "a measured one from the Crystallography Open Database"}, "notes_on_the_results": {"notes": ["Optical vibrations at Γ in cm⁻¹: 62 (×3). Its kinetic energy is 90% O and 10% Ba. In a polar crystal these are the transverse frequencies.", "Each element's frequency in cm⁻¹, if one of its atoms moved in every primitive cell, all in step, with the other atoms held, as a root mean square over sites and directions: Ba 20 and O 59. That leaves out the forces between an atom and its own copies, the nearest 3.9 Å away, so an atom that moved alone could be far faster. The root mean square of all the frequencies at Γ, with the three acoustic ones as zero, is 44 cm⁻¹."]}, "run_times": {"this_calculation": ["VASP, AM05 forces in one displaced cell for Γ phonons, 2 runs (2 atoms, 7×7×7 k-mesh): 20 to 26 s each on 16 vCPUs (AMD EPYC)."]}}